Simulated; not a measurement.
{"material": "amorphous SiO₂/largely crystalline HfO₂ with an oxide layer of 75% P and 25% Ge", "family": "dipole layers between amorphous silica and largely crystalline hafnia", "design": {"dopant": "P", "codopant": "Ge", "share": 25}, "added_cations_1e14_per_cm2": {"Ge": 1.81, "P": 5.44}, "method": "Learned potentials made this structure. NEP89 quenched the two films, and PET-MAD relaxed them, and then, with every mass set to 25 u, melted the middle of the stack at 5000 K, held it at 3200 K for 4.5 ps, cooled it to 1400 K in 9 ps and then to 100 K, and relaxed it. r²SCAN at 500 eV (PAW, Γ point, dipole correction) then relaxed it for up to 12 steps, towards 0.12 eV/Å. Atoms tagged 0 stayed where the potentials put them, and those tagged 2 moved as one body. The undoped stacks' and crystalline oxides' values were calculated beforehand in the DFT code, with the same PAW files. A threshold shift is the vacuum step of a blank, which is the same stack with a layer of HfO₂, less this stack's. In trials with P alone, no chain of bonds joined the silica to the hafnia in 3 of 16 cells. The shift of such a cell is that of two separate faces with the oxide between them, and not of a bonded gate stack.", "check_against_measurements": "This method missed its check: for six elements, differences between mean shifts were 0.32 V off, where 0.25 was allowed and predicting no change gives 0.44. That supports a large change's direction, and not its size. The other quantities are unchecked. No measured shift was compared for Ge. No measured shift was compared for P.", "limits": "There is no silicon channel, gate metal or fixed charge, and the layer was put at the interface by hand. The potentials have no explicit long-range electrostatics. PET-MAD's energies favour large dipoles more than r²SCAN's do, so it probably exaggerates differences between layers. The slab's free faces can set its gap. The melt's height is fixed by an assumed volume for each oxide, which the added thickness mostly repeats.", "note": "This is one small glass. Its step scatters from glass to glass by 0.6 to 1.2 V, depending on the layer, so only the mean of many is a prediction. A state's shares are as the DFT code divides it among the atoms, and another division would give other shares.", "zero_of_the_shifts": "The blank only adds HfO₂ to HfO₂, which should shift nothing, yet its vacuum step lies 0.26 ± 0.05 V from that of the stack with no layer, for an unknown cause. So the zero of these shifts is unsure by about that much, and those from the blank were mostly more negative than the measured ones. This layer's mean shift is negative from the blank and positive from the stack with no layer, so the calculation doesn't show which way it moves a threshold.", "threshold_shift_of_all_cells_V": {"mean": -0.185, "standard_error": 0.107, "cells": 119, "mean_from_the_stack_with_no_layer": 0.08}, "r2SCAN": {"vacuum_step_hafnia_less_silica_eV": -1.317, "slab_gap_eV": 3.258, "highest_filled_state_shares": {"Si": 0.05, "O": 0.5, "Hf": 0.0, "P": 0.01, "Ge": 0.44}, "lowest_empty_state_shares": {"Si": 0.0, "O": 0.66, "Hf": 0.34, "P": 0.0, "Ge": 0.0}, "threshold_shift_V": -0.156, "largest_force_left_eV_per_angstrom": 0.207, "dopants": {"Ge": {"effective_coordination_number": 3.62, "oxygen_bond_angstrom": 1.893, "share_of_its_oxygens_on_Si": 0.25, "share_of_its_oxygens_on_Hf": 0.62}, "P": {"effective_coordination_number": 3.94, "oxygen_bond_angstrom": 1.539, "share_of_its_oxygens_on_Si": 0.17, "share_of_its_oxygens_on_Hf": 0.74}}, "Si_O_Si_bridges": 45, "oxygens_on_one_Si": 6, "O_O_bonds": 1}, "structure_from_the_learned_potentials": {"cell_angstrom": [10.5, 10.5, 30.0], "elements": "Si Si O O O O O Si O O Si O O O Si O O O Si O O Si Si O O O O Si O O O O Si O Si O Si O Si O O O O O Si O Si Si Si O O Si Si O O O O O O Si O O O O O Si O Si Si O Si O O O O Hf O Hf Hf Hf O O O O O O Hf Hf Hf O O O Hf Hf Hf O O O O O Hf O O O O Hf Hf O O Hf O Hf O O O Hf Hf O O O Hf Hf O O Hf O Hf Hf O Hf O Hf O O O O O O O O O O O O O P O O O O O O O O O O P O P P O Ge P Ge O O P O O O O", "tags": "000111010100000011001001000110110001111011011111100000000101101100010110222122122112112112122112112122221111222212121212121111222122111111112222111111111111111111111111111", "positions_angstrom": [[7.484, 8.54, 6.206], [7.099, 0.85, 6.195], [1.597, 6.34, 5.864], [5.853, 1.183, 13.013], [5.54, 4.578, 12.224], [8.125, 0.408, 11.722], [4.735, 9.194, 8.873], [2.561, 0.153, 10.918], [6.748, 2.186, 5.328], [1.011, 0.708, 10.869], [2.865, 2.581, 6.331], [6.34, 3.605, 7.439], [8.898, 7.745, 6.253], [1.711, 3.65, 5.894], [1.023, 4.974, 6.505], [5.766, 0.5, 7.094], [2.976, 5.226, 12.004], [8.156, 4.899, 11.731], [5.43, 6.338, 5.97], [4.28, 2.982, 5.691], [6.936, 2.664, 11.173], [6.027, 9.98, 8.345], [9.657, 0.68, 8.025], [10.114, 4.248, 13.159], [5.428, 6.012, 7.585], [2.886, 7.628, 7.821], [1.308, 4.886, 8.107], [4.05, 4.048, 11.853], [1.909, 6.669, 10.115], [9.919, 5.189, 6.314], [6.698, 0.308, 9.541], [3.064, 9.13, 14.615], [6.574, 5.019, 8.222], [10.076, 2.051, 8.819], [5.82, 3.424, 5.898], [1.661, 3.048, 10.085], [7.294, 1.633, 12.365], [3.704, 2.76, 12.765], [3.036, 6.715, 11.306], [6.456, 7.503, 5.54], [3.482, 1.144, 10.025], [10.358, 5.272, 10.441], [7.07, 8.876, 7.754], [2.08, 6.385, 17.008], [6.772, 4.265, 11.229], [9.809, 2.809, 11.183], [9.664, 4.37, 11.578], [4.226, 1.283, 13.184], [7.907, 10.045, 10.336], [3.097, 2.569, 7.931], [2.08, 8.963, 5.735], [1.762, 10.338, 6.565], [2.645, 7.499, 6.216], [8.332, 1.097, 7.215], [2.472, 10.2, 8.009], [7.482, 9.965, 5.394], [10.321, 6.966, 8.264], [2.582, 9.16, 10.266], [4.007, 6.961, 5.527], [0.742, 5.957, 9.244], [3.3, 0.214, 12.357], [2.395, 1.121, 5.81], [9.21, 10.168, 9.28], [4.125, 3.643, 10.258], [0.201, 0.15, 6.894], [9.241, 6.435, 7.143], [7.943, 5.784, 7.834], [0.378, 2.082, 10.241], [3.154, 8.936, 8.743], [7.331, 8.591, 10.722], [3.121, 2.63, 9.519], [5.884, 4.93, 5.242], [5.629, 4.187, 22.741], [5.631, 7.687, 22.735], [8.156, 0.694, 22.936], [8.308, 6.136, 19.468], [8.153, 7.692, 22.933], [4.372, 0.687, 24.319], [5.755, 0.582, 20.48], [9.622, 4.189, 24.331], [2.902, 7.684, 22.926], [1.11, 2.916, 17.797], [6.605, 4.553, 19.741], [0.382, 0.7, 22.737], [4.056, 2.484, 17.253], [1.255, 9.295, 21.085], [4.374, 4.185, 24.324], [2.78, 2.398, 18.797], [9.888, 3.156, 16.924], [5.662, 2.439, 24.699], [6.809, 7.517, 18.936], [0.378, 4.187, 22.748], [9.622, 7.69, 24.32], [4.213, 6.216, 16.652], [7.894, 3.06, 19.5], [3.223, 2.433, 24.753], [9.809, 2.33, 20.021], [4.457, 2.158, 20.093], [0.414, 9.442, 24.682], [6.91, 2.255, 21.138], [1.791, 9.438, 23.214], [0.38, 7.686, 22.737], [2.906, 0.69, 22.928], [3.224, 9.435, 24.74], [7.13, 6.388, 21.177], [6.099, 8.689, 17.423], [4.739, 4.336, 20.467], [4.358, 6.202, 20.757], [8.473, 5.945, 24.752], [9.626, 0.691, 24.322], [5.633, 0.697, 22.74], [1.786, 2.437, 23.227], [9.675, 10.271, 19.172], [5.662, 9.438, 24.686], [5.145, 10.151, 18.641], [7.038, 5.94, 23.224], [0.6, 4.174, 20.509], [8.154, 4.19, 22.945], [1.35, 6.05, 21.193], [3.224, 5.94, 24.75], [5.647, 7.708, 20.641], [7.041, 9.442, 23.223], [1.541, 2.363, 21.133], [5.018, 8.376, 13.181], [3.217, 9.333, 18.96], [2.028, 0.544, 19.254], [4.371, 7.684, 24.314], [1.786, 5.934, 23.227], [8.475, 9.441, 24.751], [0.44, 0.737, 20.543], [0.413, 5.942, 24.698], [7.038, 2.441, 23.229], [2.742, 4.082, 19.854], [7.924, 9.667, 17.416], [10.082, 7.058, 17.496], [8.783, 4.318, 18.065], [5.91, 7.094, 16.313], [6.786, 9.446, 21.143], [4.137, 9.28, 20.698], [0.671, 5.376, 18.845], [8.474, 2.44, 24.758], [5.662, 5.939, 24.691], [0.414, 2.437, 24.701], [2.903, 4.186, 22.942], [8.259, 2.433, 13.454], [9.379, 3.282, 14.192], [2.952, 10.248, 16.842], [5.019, 4.369, 15.899], [9.137, 4.647, 20.546], [4.641, 4.72, 18.203], [4.504, 7.102, 10.779], [1.525, 7.755, 19.042], [7.456, 0.938, 19.144], [3.697, 6.734, 14.683], [10.4, 2.399, 14.883], [9.506, 7.483, 20.266], [8.548, 0.25, 18.266], [4.195, 7.804, 18.055], [3.794, 10.182, 15.608], [5.161, 3.575, 17.208], [6.48, 2.989, 17.617], [6.163, 7.417, 11.74], [0.927, 6.63, 17.994], [0.631, 7.641, 20.773], [3.804, 0.99, 14.741], [2.654, 7.691, 12.614], [3.694, 7.937, 13.774], [5.218, 9.761, 15.817], [9.039, 1.416, 17.363], [8.778, 4.114, 15.3], [6.484, 4.872, 9.782]]}, "structure_after_r2SCAN": {"cell_angstrom": [10.5, 10.5, 30.0], "elements": "Si Si O O O O O Si O O Si O O O Si O O O Si O O Si Si O O O O Si O O O O Si O Si O Si O Si O O O O O Si O Si Si Si O O Si Si O O O O O O Si O O O O O Si O Si Si O Si O O O O Hf O Hf Hf Hf O O O O O O Hf Hf Hf O O O Hf Hf Hf O O O O O Hf O O O O Hf Hf O O Hf O Hf O O O Hf Hf O O O Hf Hf O O Hf O Hf Hf O Hf O Hf O O O O O O O O O O O O O P O O O O O O O O O O P O P P O Ge P Ge O O P O O O O", "tags": "000111010100000011001001000110110001111011011111100000000101101100010110222122122112112112122112112122221111222212121212121111222122111111112222111111111111111111111111111", "positions_angstrom": [[7.484, 8.54, 6.206], [7.099, 0.85, 6.195], [1.597, 6.34, 5.864], [5.874, 1.163, 13.021], [5.547, 4.558, 12.228], [8.15, 0.396, 11.717], [4.735, 9.194, 8.873], [2.566, 0.146, 10.905], [6.748, 2.186, 5.328], [1.02, 0.705, 10.868], [2.865, 2.581, 6.331], [6.34, 3.605, 7.439], [8.898, 7.745, 6.253], [1.711, 3.65, 5.894], [1.023, 4.974, 6.505], [5.766, 0.5, 7.094], [2.98, 5.198, 11.986], [8.161, 4.868, 11.742], [5.43, 6.338, 5.97], [4.28, 2.982, 5.691], [6.948, 2.648, 11.181], [6.027, 9.98, 8.345], [9.657, 0.68, 8.025], [10.142, 4.247, 13.137], [5.428, 6.012, 7.585], [2.886, 7.628, 7.821], [1.308, 4.886, 8.107], [4.065, 4.034, 11.827], [1.894, 6.656, 10.112], [9.919, 5.189, 6.314], [6.706, 0.296, 9.548], [3.062, 9.093, 14.565], [6.574, 5.019, 8.222], [10.076, 2.051, 8.819], [5.82, 3.424, 5.898], [1.674, 3.045, 10.087], [7.315, 1.61, 12.358], [3.722, 2.745, 12.747], [3.045, 6.677, 11.266], [6.456, 7.503, 5.54], [3.492, 1.141, 10.026], [10.344, 5.255, 10.415], [7.07, 8.876, 7.754], [2.038, 6.46, 16.818], [6.775, 4.248, 11.228], [9.821, 2.791, 11.186], [9.668, 4.355, 11.551], [4.244, 1.269, 13.142], [7.927, 10.033, 10.326], [3.097, 2.569, 7.931], [2.08, 8.963, 5.735], [1.762, 10.338, 6.565], [2.645, 7.499, 6.216], [8.332, 1.097, 7.215], [2.472, 10.2, 8.009], [7.482, 9.965, 5.394], [10.321, 6.966, 8.264], [2.577, 9.154, 10.262], [4.007, 6.961, 5.527], [0.736, 5.954, 9.231], [3.328, 0.187, 12.339], [2.395, 1.121, 5.81], [9.224, 10.163, 9.275], [4.148, 3.633, 10.239], [0.201, 0.15, 6.894], [9.241, 6.435, 7.143], [7.943, 5.784, 7.834], [0.391, 2.078, 10.231], [3.154, 8.936, 8.743], [7.381, 8.578, 10.718], [3.129, 2.623, 9.512], [5.884, 4.93, 5.242], [5.542, 4.093, 22.561], [5.544, 7.593, 22.554], [8.069, 0.599, 22.755], [8.583, 6.273, 18.917], [8.066, 7.598, 22.752], [4.285, 0.593, 24.138], [5.724, 0.568, 20.33], [9.535, 4.095, 24.15], [2.815, 7.59, 22.745], [0.839, 2.919, 18.188], [6.61, 4.947, 19.965], [0.295, 0.606, 22.557], [3.962, 2.582, 17.34], [1.183, 9.241, 20.933], [4.287, 4.091, 24.144], [2.696, 2.294, 18.885], [9.869, 3.209, 16.864], [5.575, 2.345, 24.518], [6.913, 7.498, 18.794], [0.291, 4.093, 22.567], [9.535, 7.596, 24.139], [4.283, 6.225, 16.568], [7.913, 3.186, 19.561], [3.136, 2.339, 24.573], [9.6, 2.287, 20.197], [4.289, 2.059, 20.131], [0.327, 9.348, 24.501], [6.724, 2.349, 20.959], [1.704, 9.344, 23.034], [0.293, 7.592, 22.556], [2.819, 0.596, 22.748], [3.136, 9.341, 24.559], [7.03, 6.031, 20.845], [6.126, 8.719, 17.324], [4.537, 4.293, 20.536], [4.282, 6.149, 20.792], [8.386, 5.851, 24.572], [9.539, 0.597, 24.142], [5.546, 0.603, 22.559], [1.7, 2.343, 23.047], [9.686, 10.304, 18.935], [5.575, 9.344, 24.506], [5.124, 10.128, 18.547], [6.951, 5.846, 23.044], [0.554, 4.104, 20.289], [8.067, 4.096, 22.764], [1.274, 5.984, 20.991], [3.137, 5.846, 24.57], [5.484, 7.691, 20.398], [6.954, 9.348, 23.042], [1.5, 2.263, 20.905], [5.028, 8.363, 13.148], [3.132, 9.279, 18.8], [1.952, 0.43, 19.132], [4.284, 7.59, 24.134], [1.699, 5.84, 23.046], [8.388, 9.346, 24.57], [0.345, 0.657, 20.412], [0.326, 5.848, 24.518], [6.951, 2.347, 23.049], [2.672, 4.088, 19.808], [7.894, 9.759, 17.245], [10.012, 7.096, 17.371], [8.64, 4.355, 17.879], [5.937, 7.118, 16.207], [6.657, 9.339, 20.957], [4.021, 9.149, 20.538], [0.576, 5.404, 18.612], [8.388, 2.346, 24.578], [5.575, 5.844, 24.51], [0.327, 2.343, 24.521], [2.816, 4.092, 22.761], [8.304, 2.403, 13.457], [9.389, 3.309, 14.158], [2.953, 10.193, 16.771], [5.128, 4.356, 16.043], [9.131, 4.764, 20.246], [4.617, 4.825, 18.315], [4.498, 7.067, 10.74], [1.49, 7.757, 18.874], [7.46, 0.917, 19.115], [3.73, 6.709, 14.638], [10.426, 2.475, 14.915], [9.476, 7.543, 20.084], [8.498, 0.321, 18.142], [4.291, 7.718, 18.086], [3.787, 10.149, 15.52], [5.093, 3.637, 17.395], [6.337, 3.051, 18.023], [6.218, 7.383, 11.675], [0.917, 6.672, 17.819], [0.58, 7.588, 20.663], [3.791, 0.98, 14.712], [2.655, 7.651, 12.584], [3.712, 7.906, 13.704], [5.215, 9.74, 15.743], [8.923, 1.541, 17.281], [8.753, 4.154, 15.239], [6.5, 4.861, 9.784]]}, "run_times": ["melt and quench of 2 cells with the learned potential PET-MAD, 64 runs (171 atoms): 2,592 to 8,457 s each on 4 vCPUs (AMD EPYC, Intel Xeon).", "r²SCAN relaxation, 127 runs (171 atoms): 116 to 1,870 s each on 16 vCPUs (AMD EPYC, Intel Xeon).", "HSE06 single point, 4 runs (171 atoms): 499 to 594 s each on 16 vCPUs (AMD EPYC)."]}